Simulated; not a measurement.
{"title": "Dissociative adsorption, on bare monoclinic ZrO₂(-111): AlMe₂(OiPr) monomer dissociates at its bond to Me", "sort": "dissociative adsorption", "process": "Steps of this sort occur in chemical vapour and atomic layer deposition. These molecules and this surface are one of many combinations that were calculated for comparison, and need not be a working process.", "equation": "AlMe₂(OiPr) → AlMe(OiPr)* + Me*", "notation": "A star marks what is bound to the surface. Me is methyl and OiPr is isopropoxo. AlMe₂(OiPr) arrives as a monomer. Such compounds can form dimers or chains, and the energies leave out what it takes to part those.", "surface": "bare monoclinic ZrO₂(-111)", "molecules": ["AlMe₂(OiPr), isopropoxodimethylaluminium (DMAI)"], "series": [{"series": "on several surfaces: AlMe₂(OiPr) monomer dissociates at its bond to Me", "what_changes": "the surface", "here": "bare monoclinic ZrO₂(-111)"}, {"series": "on bare monoclinic ZrO₂(-111): a precursor of Al dissociates at its bond to Me", "what_changes": "the rest of the precursor", "here": "AlMe₂(OiPr) monomer"}], "method": {"slab": "The slab was cut from the bulk crystal, with 3 trilayers, of which the lowest is held. Its back is bare and relaxed. The cell has r²SCAN+rVV10's own lattice constants. For this record DFT relaxed all but the 36 held atoms of the slab's 108 (Zr₃₆O₇₂), in a periodic cell of 11.97 by 12.18 Å at 114° (1.33 nm²) that is 27.5 Å high. Any DFT that went into making the slab beforehand, as for its lattice constants, was done in our DFT code, another plane-wave PAW code.", "dft": "Plane-wave PAW DFT in VASP 6.6.1, with a cutoff of 500 eV, the Γ point alone, Gaussian smearing of 0.01 eV and a dipole correction. Each gas is one molecule in a box, at the same cutoff. The PAW datasets are VASP's Al, C_GW_new, H_GW, O_GW_new and Zr_sv_GW, whose projectors are applied in real space on slabs. Structures were converged on r²SCAN+rVV10's own forces, to 0.03 eV/Å unless a doubt says otherwise, by our optimiser, in which a learned potential only chooses the next point. Each energy is then a single point from a fresh start, with its total moment held at a whole number. Where a closed shell on a slab had orbitals that polarise easily, or a narrow gap, a start with opposed moments was tried too, and a triplet if that won, if the gap was narrow or, in r²SCAN+rVV10, if one atom had filled and empty levels close together. A molecule with a small gap was tried at other total moments. Other methods began from r²SCAN+rVV10's moments, and on a slab kept an open shell's total. The lowest state is given, and that search can miss a lower one. The values in HSE06-D3(BJ), rev-vdW-DF2 and RPBE are such single points on r²SCAN+rVV10's structures, and not those methods' own minima or saddles. RPBE has no dispersion term, so can put a state that dispersion binds, as it does a large adsorbed molecule, far too high. Short launches in RPBE start each run, seed its spins, and print the charges of r²SCAN+rVV10's orbitals, which they then hold still. Their energies and forces, of which VASP can warn, aren't used.", "search": "Paths were searched with the potential PET-MAD (PET-MAD-S 1.6, learned from r²SCAN without spin), with D3(BJ) added. From 16 choices of reacting atoms it relaxed 224 poses with the bonds half made, tried to climb from 32 of them to saddles, and drove the bonds from 20 other starts, and found 32 paths, repeats included. The choices were of these sorts: with the molecule's Al brought to an O atom bonded to two Zr, and its C to a Zr atom bonded to six O, across the bond between those; with the molecule's Al brought to an O atom bonded to two Zr, and its C to a Zr atom bonded to six O; with the molecule's Al brought to an O atom bonded to three Zr, and its C to a Zr atom bonded to six O, across the bond between those; with the molecule's Al brought to an O atom bonded to three Zr, and its C to a Zr atom bonded to six O; with the molecule's Al brought to an O atom bonded to four Zr, and its C to a Zr atom bonded to six O; with the molecule's Al brought to an O atom bonded to four Zr, and its C to a Zr atom bonded to six O, across the bond between those. A second learned potential made 192 further searches for saddles and relaxed 200 poses of the adsorbed gas. 4 of the lowest paths were then tried in DFT. The record gives one that runs downhill from the gas if there is one, and otherwise the lowest, preferring those without side reactions. Each saddle has a negative curvature in DFT, and was followed down on both sides. A lower path, or another reaction altogether, may exist. Any barrier between the gas and the path's start wasn't searched for in DFT.", "zero_point_terms": "They are harmonic, from the vibrations of 18 atoms at and around the reacting bonds, with all the others held. Each is for r²SCAN+rVV10's own states, and needn't suit a method whose value is between others. None is given for a value whose free molecule isn't wholly among those atoms. DFT's are from central differences of 0.03 Å, which soften the turning of an X–H, so that a free H₂'s or HF's reads up to about 200i cm⁻¹. "}, "known_errors": ["This sort of step missed our check against measurements. Against 2 measured activation energies of water's and methanol's sticking on Si(001), with zero-point terms added, r²SCAN+rVV10 was off by 0.45 eV on average (123% of their mean size), and too low in each. On the same structures the error was 0.27 eV (74%) in HSE06-D3(BJ), 0.33 eV (92%) in rev-vdW-DF2, 0.15 eV (40%) in RPBE. An apparent activation energy of sticking is only a rough measure of the saddle's energy from the gas. No precursor was checked. These checks, and any counts of repeated searches, are from calculations in our DFT code, another code. On our DFT code's structures for 81 cases, VASP's barriers and energies differed from that code's by a mean 0.016 eV in r²SCAN+rVV10 (1.4% of their mean size), by 0.009 eV or less in HSE06-D3(BJ) and RPBE (under 1%), and by 0.031 eV in rev-vdW-DF2 (3%). In the 38 quickest of 64 cases that were repeated whole, r²SCAN+rVV10's values differed by a median 0.013 eV (1%). But three of those searches ended with another path or site, and had values up to fourfold, or 1.5 eV, apart.", "In 97 random steps of this kind, searched with one potential, a second search with twice the tries found a path more than 0.1 eV lower, or one with no barrier, in 16, where barriers averaged 0.9 eV. Three slower ones hadn't ended, and neither search can find a mechanism that wasn't among its routes.", "In our DFT code, a finer k-mesh moved barriers and reaction energies by under 0.01 eV on average (under 1%), and by 0.17 eV at most.", "Energies are electronic ones, extrapolated to no smearing, with no zero-point, thermal or entropy terms and no spin–orbit coupling. They hold for this slab and coverage, and the slab's size wasn't varied for this case."], "reacting_bonds": {"site_and_mechanism": "with the molecule's Al brought to an O atom bonded to two Zr, and its C to a Zr atom bonded to six O, across the bond between those", "bonds_to_form": ["Al109–O107", "C110–Zr97"], "bonds_to_break": ["Al109–C110"], "bonds_free_to_break_or_stay": ["O107–Zr97"]}, "outcome": "One saddle was found on the path.", "values": [{"quantity": "barrier", "definition": "The energy of the saddle less that of the adsorbed complex. The path itself starts 0.15 eV above the latter, and no barrier between those two was calculated.", "eV": {"r²SCAN+rVV10": 0.65, "HSE06-D3(BJ)": 0.61, "rev-vdW-DF2": 0.64, "RPBE": 0.84}, "agreement": "The slab's 3 methods with dispersion span 0.04 eV, or 6% of r²SCAN+rVV10's value.", "zero_point_term_to_add_eV": {"r²SCAN+rVV10": -0.02}}, {"quantity": "saddle's energy from the gas", "definition": "The energy of the saddle less that of the reactants apart. It's negative where the saddle lies below the gas's level.", "eV": {"r²SCAN+rVV10": -2.67, "HSE06-D3(BJ)": -2.86, "rev-vdW-DF2": -2.28, "RPBE": -0.5}, "agreement": "The slab's 3 methods with dispersion agree on the sign, and span 0.58 eV, or 22% of r²SCAN+rVV10's value. RPBE, without dispersion, has the same sign as r²SCAN+rVV10."}, {"quantity": "reverse barrier", "definition": "The energy of the saddle less that of the path's end.", "eV": {"r²SCAN+rVV10": 0.32, "HSE06-D3(BJ)": 0.34, "rev-vdW-DF2": 0.26, "RPBE": 0.3}, "agreement": "The slab's 3 methods with dispersion span 0.08 eV, or 25% of r²SCAN+rVV10's value.", "zero_point_term_to_add_eV": {"r²SCAN+rVV10": -0.02}}, {"quantity": "adsorption energy", "definition": "The energy of the adsorbed complex less that of the reactants apart. It's negative where the gas binds, before it reacts. Only places near the reacting sites were searched.", "eV": {"r²SCAN+rVV10": -3.32, "HSE06-D3(BJ)": -3.47, "rev-vdW-DF2": -2.92, "RPBE": -1.34}, "agreement": "The slab's 3 methods with dispersion agree on the sign, and span 0.55 eV, or 17% of r²SCAN+rVV10's value. RPBE, without dispersion, has the same sign as r²SCAN+rVV10."}, {"quantity": "reaction energy", "definition": "The energy of the path's end less that of the reactants apart. It's negative where the step releases energy. The product is the minimum in which this path ends, and may not be the lowest.", "eV": {"r²SCAN+rVV10": -2.99, "HSE06-D3(BJ)": -3.2, "rev-vdW-DF2": -2.54, "RPBE": -0.79}, "agreement": "The slab's 3 methods with dispersion agree on the sign, and span 0.66 eV, or 22% of r²SCAN+rVV10's value. RPBE, without dispersion, has the same sign as r²SCAN+rVV10."}, {"quantity": "reaction energy to the lowest product found", "definition": "The same equation's energy, to the lowest product of a separate search over sites and conformers, which a learned potential proposed and DFT relaxed. No path to that product was calculated. This case's series take this value. Its route or site, before it relaxed: with the molecule's Al brought to an O atom bonded to three Zr, and its C to a Zr atom bonded to six O. In it O86 is bonded to Al109, Zr83, Zr88 and Zr93; Zr97 is bonded to O73, O107, O76, O94, O100, O103 and C110; Al109 is bonded to O107, O121, O86 and C114; C110 is bonded to H113, H111, H112, Zr90 and Zr97. It's the lower of the two in r²SCAN+rVV10, but in RPBE the product of the plain reaction energy lies lower.", "eV": {"r²SCAN+rVV10": -3.14, "HSE06-D3(BJ)": -3.28, "rev-vdW-DF2": -2.69, "RPBE": -0.75}, "agreement": "The slab's 3 methods with dispersion agree on the sign, and span 0.59 eV, or 19% of r²SCAN+rVV10's value. RPBE, without dispersion, has the same sign as r²SCAN+rVV10."}], "rate_constants": {"about": "log₁₀ of rates in s⁻¹ over one saddle at one site, by harmonic transition-state theory. Each takes its method's energies, and r²SCAN+rVV10's quantum vibrations of the atoms that the zero-point terms cover, with those under 50 cm⁻¹ raised to that. The spread is that of the methods with dispersion. It isn't the whole error, since tunnelling, other paths, anharmonic motion and the other atoms' entropy are left out. None is given where a barrier is too low for the theory, or from a molecule that the method binds by under 3kT. They haven't been checked against measurements, and aren't rates of growth or etching.", "tables": [{"of": "From the adsorbed complex over the saddle. The molecule can desorb instead, so this doesn't rank gases by how readily they react.", "rates": [{"celsius": 100, "log10_per_second": {"r²SCAN+rVV10": 4.0, "HSE06-D3(BJ)": 4.6, "rev-vdW-DF2": 4.2, "RPBE": 1.5}, "spread_in_decades": 0.6}, {"celsius": 200, "log10_per_second": {"r²SCAN+rVV10": 5.8, "HSE06-D3(BJ)": 6.3, "rev-vdW-DF2": 5.9, "RPBE": 3.8}, "spread_in_decades": 0.5}, {"celsius": 300, "log10_per_second": {"r²SCAN+rVV10": 7.0, "HSE06-D3(BJ)": 7.4, "rev-vdW-DF2": 7.1, "RPBE": 5.4}, "spread_in_decades": 0.4}, {"celsius": 400, "log10_per_second": {"r²SCAN+rVV10": 7.9, "HSE06-D3(BJ)": 8.2, "rev-vdW-DF2": 7.9, "RPBE": 6.5}, "spread_in_decades": 0.3}]}, {"of": "Backwards from the path's end over the saddle.", "rates": [{"celsius": 100, "log10_per_second": {"r²SCAN+rVV10": 8.4, "HSE06-D3(BJ)": 8.1, "rev-vdW-DF2": 9.2, "RPBE": 8.7}, "spread_in_decades": 1.1}, {"celsius": 200, "log10_per_second": {"r²SCAN+rVV10": 9.3, "HSE06-D3(BJ)": 9.1, "rev-vdW-DF2": 9.9, "RPBE": 9.6}, "spread_in_decades": 0.8}, {"celsius": 300, "log10_per_second": {"r²SCAN+rVV10": 9.9, "HSE06-D3(BJ)": 9.7, "rev-vdW-DF2": 10.4, "RPBE": 10.1}, "spread_in_decades": 0.7}, {"celsius": 400, "log10_per_second": {"r²SCAN+rVV10": 10.3, "HSE06-D3(BJ)": 10.2, "rev-vdW-DF2": 10.7, "RPBE": 10.5}, "spread_in_decades": 0.5}]}]}, "notes": ["In the potential, 2 of the 32 paths that were found reached the product with no saddle.", "HSE06-D3(BJ)'s exact exchange is on VASP's coarser grid (PRECFOCK = Fast). "], "states": {"about": "All of these are r²SCAN+rVV10's, unless a key names another method. An atom's number is its place in the cell, and a bonded neighbour is any atom within about 1.3 times the sum of the covalent radii, which at a saddle can be a mere contact. Energies count from the surface before the step, with any arriving gas far away. An imaginary wavenumber is from DFT's curvature along a direction that the optimiser's model gave, so its size is roughly a lower limit. A slab's gap and edges are those of the whole thin slab at its k-points, surface states and underside included, so they aren't the material's own. Where a molecule has no bound empty level, its LUMO is a state of its box. The dipole is the whole cell's, and is positive where its positive end is on top. Bader's charges are from VASP's smooth valence density, in basins that critic2 found, and in tests lay up to 0.23 e from those of our DFT code (about 6% of Si's, and 10% of H's). ", "in_order": [{"state": "the surface before the step", "is": "a minimum", "lengths_Å": {"O107–Zr97": 1.98}, "bonded_neighbours_Å": {"Zr97": "O107 1.98, O73 2.00, O94 2.13, O76 2.26, O103 2.27, O100 2.28", "O107": "Zr97 1.98, Zr83 1.98"}, "bader_charges_e": {"Zr97": 2.64, "O107": -1.21}, "gap_eV": {"r²SCAN+rVV10": 4.16, "HSE06-D3(BJ)": 5.25}, "band_edges_from_the_vacuum_eV": {"r²SCAN+rVV10": {"highest_filled": -6.88, "lowest_empty": -2.72}, "HSE06-D3(BJ)": {"highest_filled": -7.57, "lowest_empty": -2.32}}, "dipole_e_Å": 0.0}, {"state": "the arriving gas", "is": "a molecule of AlC₅H₁₃O", "lengths_Å": {"Al109–C110": 1.94}, "bonded_neighbours_Å": {"Al109": "O121 1.70, C110 1.94, C114 1.95", "C110": "H112 1.09, H113 1.10, H111 1.10, Al109 1.94"}, "bader_charges_e": {"Al109": 2.29, "C110": -0.65}, "homo_lumo_gap_eV": {"r²SCAN+rVV10": 5.95, "HSE06-D3(BJ)": 6.39}}, {"state": "the adsorbed complex", "is": "a minimum off the path, the lowest that was found with the gas whole, which may lie at another site", "energy_eV": -3.32, "lengths_Å": {"Al109–C110": 1.99, "Al109–O107": 1.79, "O121–Zr97": 2.18}, "bonded_neighbours_Å": {"Zr97": "O73 2.10, O94 2.11, O107 2.16, O121 2.18, O76 2.21, O103 2.22, O100 2.31", "O107": "Al109 1.79, Zr83 2.03, Zr97 2.16", "Al109": "O107 1.79, O121 1.85, C114 1.96, C110 1.99", "C110": "H112 1.10, H113 1.10, H111 1.10, Al109 1.99", "O121": "C119 1.44, Al109 1.85, Zr97 2.18"}, "bader_charges_e": {"Zr97": 2.7, "O107": -1.42, "Al109": 2.37, "C110": -0.61, "O121": -1.35, "sum over the atoms from the gas": 0.07}, "gap_eV": {"r²SCAN+rVV10": 3.28, "HSE06-D3(BJ)": 4.25}, "dipole_e_Å": 0.03, "other_bonds_since_the_reactants": "Zr97–O121 formed"}, {"state": "the path's start", "is": "a minimum", "energy_eV": -3.17, "lengths_Å": {"Al109–O107": 1.8, "C110–Zr97": 3.08, "Al109–C110": 2.0, "O107–Zr97": 2.12}, "other_bonds_since_the_reactants": "Zr93–O121 formed"}, {"state": "the saddle", "is": "a saddle", "energy_eV": -2.67, "lengths_Å": {"Al109–O107": 1.79, "C110–Zr97": 2.43, "Al109–C110": 2.33, "O107–Zr97": 2.13}, "angles_deg": {"C110–Al109–O107": 82, "Zr97–O107–Al109": 101, "Al109–C110–Zr97": 79, "O107–Zr97–C110": 73}, "bonded_neighbours_Å": {"Zr97": "O94 2.11, O107 2.13, O73 2.14, O100 2.22, O103 2.23, O76 2.25, C110 2.43", "O107": "Al109 1.79, Zr83 2.03, Zr97 2.13", "Al109": "O107 1.79, O121 1.84, O86 2.22, C114 1.96, C110 2.33", "C110": "H112 1.10, H111 1.10, H113 1.10, Al109 2.33, Zr97 2.43"}, "bader_charges_e": {"Zr97": 2.64, "O107": -1.42, "Al109": 2.41, "C110": -0.62, "sum over the atoms from the gas": 0.23}, "gap_eV": {"r²SCAN+rVV10": 3.54, "HSE06-D3(BJ)": 4.48}, "dipole_e_Å": 0.07, "other_bonds_since_the_reactants": "O86–Al109 and Zr93–O121 formed"}, {"state": "the path's end", "is": "a minimum", "energy_eV": -2.99, "lengths_Å": {"Al109–O107": 1.78, "C110–Zr97": 2.28, "Al109–C110": 3.32, "O107–Zr97": 2.18}, "bonded_neighbours_Å": {"Zr97": "O94 2.11, O107 2.18, O103 2.22, O73 2.24, O76 2.24, O100 2.27, C110 2.28", "O107": "Al109 1.78, Zr83 2.10, Zr97 2.18", "Al109": "O107 1.78, O121 1.80, O86 1.84, C114 1.95", "C110": "H113 1.10, H112 1.10, H111 1.10, Zr97 2.28"}, "bader_charges_e": {"Zr97": 2.6, "O107": -1.44, "Al109": 2.41, "C110": -0.36, "sum over the atoms from the gas": 0.33}, "gap_eV": {"r²SCAN+rVV10": 2.93, "HSE06-D3(BJ)": 3.86}, "dipole_e_Å": 0.01, "other_bonds_since_the_reactants": "O86–Al109 and Zr93–O121 formed"}]}, "structures": {"about": "Positions in Å of the reacting groups and the atoms that hold them, with the vacuum along +z. The slab is periodic in its plane, so two bonded atoms may be printed a cell apart. The minima and saddles are r²SCAN+rVV10's.", "the path's start": "O73 0.44 10.28 12.32; O76 -2.40 11.11 12.64; Zr83 2.15 9.20 13.28; O86 0.90 7.58 13.50; Zr93 -1.13 7.03 13.83; O94 0.79 12.62 13.97; Zr97 -0.59 11.00 13.89; O100 -1.76 9.18 14.17; O103 -1.68 12.88 14.34; O107 0.95 9.90 14.82; Al109 0.30 9.14 16.31; C110 -0.98 10.56 16.91; H111 -1.76 11.00 16.26; H112 -0.43 11.41 17.33; H113 -1.57 10.15 17.75; C114 1.76 8.70 17.56; H115 2.73 8.92 17.09; H116 1.78 7.65 17.86; H117 1.72 9.29 18.48; C118 -0.72 5.54 17.31; C119 -1.13 6.99 17.14; C120 -2.63 7.20 17.18; O121 -0.57 7.54 15.92; H122 -1.00 5.19 18.31; H123 0.36 5.42 17.19; H124 -1.23 4.92 16.58; H125 -0.68 7.56 17.97; H126 -2.88 8.26 17.05; H127 -3.14 6.62 16.41; H128 -3.03 6.88 18.15", "the saddle": "O73 0.41 10.10 12.35; O76 -2.41 11.10 12.68; Zr83 2.17 9.21 13.25; O86 0.96 7.60 14.04; Zr93 -1.21 6.93 13.81; O94 0.76 12.60 13.87; Zr97 -0.60 10.98 14.01; O100 -1.69 9.05 14.03; O103 -1.68 12.89 14.37; O107 1.14 10.03 14.79; Al109 0.39 8.78 15.83; C110 -1.04 10.54 16.36; H111 -2.12 10.75 16.25; H112 -0.58 11.46 16.75; H113 -1.02 9.86 17.23; C114 1.61 8.49 17.33; H115 2.65 8.58 17.00; H116 1.51 7.51 17.82; H117 1.49 9.25 18.11; C118 -1.24 5.60 17.48; C119 -1.47 7.07 17.16; C120 -2.94 7.44 17.11; O121 -0.83 7.40 15.91; H122 -1.60 5.37 18.48; H123 -0.18 5.36 17.43; H124 -1.79 4.98 16.77; H125 -0.97 7.67 17.93; H126 -3.06 8.50 16.89; H127 -3.47 6.86 16.35; H128 -3.41 7.24 18.08", "the path's end": "O73 0.41 9.99 12.37; O76 -2.42 11.09 12.70; Zr83 2.17 9.23 13.24; O86 1.06 7.52 14.10; Zr93 -1.25 6.94 13.81; O94 0.77 12.57 13.88; Zr97 -0.64 11.00 14.06; O100 -1.74 9.02 14.07; O103 -1.69 12.94 14.33; O107 1.05 9.90 14.89; Al109 0.79 8.35 15.73; C110 -1.26 10.90 16.26; H111 -2.33 11.12 16.40; H112 -0.71 11.70 16.77; H113 -1.05 9.96 16.80; C114 1.99 8.06 17.23; H115 3.01 8.37 16.97; H116 2.03 7.03 17.59; H117 1.70 8.68 18.09; C118 -1.24 5.69 17.57; C119 -1.40 7.15 17.17; C120 -2.86 7.56 17.04; O121 -0.71 7.37 15.92; H122 -1.68 5.52 18.56; H123 -0.18 5.42 17.62; H124 -1.74 5.05 16.85; H125 -0.91 7.78 17.92; H126 -2.93 8.61 16.74; H127 -3.39 6.93 16.32; H128 -3.36 7.45 18.01"}, "run_times": ["search for the step's paths with the learned potential PET-MAD and D3(BJ) (128 atoms): 4,301 s on 16 vCPUs (AMD EPYC).", "first guesses at the step's saddles with the learned potential PET-MAD and D3(BJ) (128 atoms): 524 s on 16 vCPUs (AMD EPYC).", "searches for saddles and their ends with a learned potential, and not DFT, 3 runs (128 atoms): 38 to 332 s each on one shared H100.", "turning groups about their bonds, with no energies: 2 s on 4 vCPUs (AMD EPYC).", "relaxations with a learned potential, and not DFT, 2 runs (128 atoms): 47 to 57 s each on one shared H100.", "checks of the proposed structures with the learned potential PET-MAD and D3(BJ), 2 runs (128 atoms): 40 to 409 s each on 8 vCPUs (AMD EPYC, Intel Xeon).", "r²SCAN+rVV10 relaxation in VASP, with the learned potential PET-MAD choosing the steps, 9 runs (108 to 128 atoms): 368 to 1,413 s each on 32 vCPUs (AMD EPYC, Intel Xeon).", "r²SCAN+rVV10 single point in VASP, after a rough start in RPBE, 12 runs (108 to 128 atoms): 319 to 675 s each on 32 vCPUs (AMD EPYC, Intel Xeon).", "r²SCAN+rVV10 relaxation of a molecule in VASP, with the learned potential PET-MAD choosing the steps (20 atoms): 2,907 s on 8 vCPUs (AMD EPYC).", "r²SCAN+rVV10 single point of a molecule in VASP, after a rough start in RPBE (20 atoms): 180 s on 8 vCPUs (AMD EPYC).", "r²SCAN+rVV10 search for saddles and their ends in VASP, with the learned potential PET-MAD choosing the steps (128 atoms): 34,543 s on 32 vCPUs (AMD EPYC).", "search for the lowest product with the learned potential PET-MAD and D3(BJ) (128 atoms): 671 s on 16 vCPUs (AMD EPYC).", "rev-vdW-DF2 single point in VASP, after a rough start in RPBE, 5 runs (108 to 128 atoms): 338 to 571 s each on 16 vCPUs (AMD EPYC, Intel Xeon).", "RPBE single point in VASP, after a rough start in RPBE, 5 runs (108 to 128 atoms): 245 to 464 s each on 16 vCPUs (AMD EPYC, Intel Xeon).", "HSE06-D3(BJ) single point in VASP, after a rough start in RPBE, 5 runs (108 to 128 atoms): 754 to 1,276 s each on 32 vCPUs (AMD EPYC).", "rev-vdW-DF2 single point of a molecule in VASP, after a rough start in RPBE (20 atoms): 233 s on 8 vCPUs (Intel Xeon).", "RPBE single point of a molecule in VASP, after a rough start in RPBE (20 atoms): 55 s on 8 vCPUs (Intel Xeon).", "HSE06-D3(BJ) single point of a molecule in VASP, after a rough start in RPBE (20 atoms): 199 s on 8 vCPUs (Intel Xeon).", "r²SCAN+rVV10 force constants by finite differences in VASP, 4 runs (108 to 128 atoms): 5,940 to 25,912 s each on 32 vCPUs (AMD EPYC, Intel Xeon).", "r²SCAN+rVV10 force constants by finite differences in VASP (20 atoms): 3,927 s on 8 vCPUs (AMD EPYC)."]}